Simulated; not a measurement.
{"formula": "Gd2Au", "space_group": "Pnma", "property": "electric field gradients and quadrupole couplings", "method": {"name": "r²SCAN", "program": "dft", "known_error": "These runs use the DFT code's usual PAW data, as the ground state did."}, "notes": ["The gradients are for atoms at rest. Vzz is the tensor's principal value of largest size. A coupling is the size of eQVzz/h, for the isotope's tabulated quadrupole moment Q (Stone, IAEA, INDC(NDS)-0833, 2021). A site's number counts its element's sites in the structure's order.", "Spin–orbit coupling is left out, which can move the gradients at and beside Gd and Au. In our tests it moved some heavy elements' by next to nothing, and Bi's in Bi₂Se₃ by over half.", "The gradient at Gd1 and Gd2 is less sure than the known error says: in our tests on three metals, Gd's was 0.4 to 1.6 times the measured one.", "The gradients are those of the magnetic state, whose order, uneven filling of the orbitals or slight distortion can give a site a gradient or an asymmetry that the structure's symmetry forbids. Where it makes a site's atoms differ, the largest is given. An NQR line leaves out the hyperfine field of that order, which would split it.", "The remaining notes are on the crystal's structure and ground state.", "r²SCAN can choose the wrong magnetic order in a metal."], "caution": "Some of these results are doubtful; see the notes after them.", "values": {"sites": {"Gd1": {"Vzz_1e21_V_per_m2": -3.33, "asymmetry": 0.99, "isotope": "155Gd", "quadrupole_coupling_size_MHz": 102, "highest_NQR_line_MHz": 58.9}, "Gd2": {"Vzz_1e21_V_per_m2": -7.74, "asymmetry": 0.73, "isotope": "155Gd", "quadrupole_coupling_size_MHz": 238, "highest_NQR_line_MHz": 129}, "Au": {"Vzz_1e21_V_per_m2": -15.0, "asymmetry": 0.48, "Vzz_axis": "at 86° to its shortest bond (to Gd)", "isotope": "197Au", "quadrupole_coupling_size_MHz": 198, "highest_NQR_line_MHz": 103}}}, "structure": {"cell": {"a": 7.187, "b": 4.973, "c": 9.087}, "sites": [["Gd", "4c", 0.0127, 0.25, 0.1744], ["Gd", "4c", 0.1464, 0.25, 0.5828], ["Au", "4c", 0.2385, 0.25, 0.9002]], "relaxed_in": "r²SCAN", "starting_structure": "a calculated one from the Open Quantum Materials Database"}, "ground_state": {"method": "r²SCAN", "program": "dft", "energy_above_hull_meV_per_atom": 0, "magnetic_order": "antiferromagnetic"}, "notes_on_the_results": {"notes": ["By Löwdin's projections in the DFT code, Au's d orbitals hold 9.50 electrons, and dxy + dx²−y² − (dxz + dyz)/2 − dz² is 0.00, with z along the axis of Vzz. These counts move charge from anions to cations, so they compare only between sites with like neighbours, and to about 0.03 electron. A positive imbalance makes Vzz more positive, but uneven p orbitals, which aren't counted, often outweigh it.", "The gradient at Au is less sure than the known error says. Those of linear gold(I) were 11 to 38% too small, and those of square-planar gold(III) up to 1.9 mm/s off, most of all where the measured one is near zero.", "At Gd1 and Gd2, a coarser mesh of k-points may change the gradient by up to a quarter, or by 0.04 × 10²¹ V/m² where it is small.", "Where the asymmetry is near 1, Vzz's sign and axis say little.", "The remaining notes are on the crystal's structure and ground state.", "In its magnetic order, a distortion strains the crystal by up to 0.3% and shifts atoms by up to 0.05 Å, which is averaged out in the structure that is given."]}, "run_times": {"this_property": ["r²SCAN single point with electric field gradients (24 atoms, 300 k-points, spin-polarised): 9.6 min on 16 vCPUs (Intel Xeon).", "r²SCAN single point with electric field gradients on a coarser k-mesh as a check (24 atoms, 144 k-points, spin-polarised): 6.3 min on 16 vCPUs (Intel Xeon).", "r²SCAN single point (24 atoms, 144 k-points, spin-polarised): 7.2 min on 16 vCPUs (AMD EPYC).", "Together these used 6.2 vCPU-hours."]}}